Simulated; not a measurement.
{"formula": "CuInTe2", "space_group": "P-4m2", "property": "infrared spectrum", "method": {"name": "r²SCAN+rVV10, from the harmonic vibrations at Γ and the Born charges, with the response to a field in r²SCAN", "program": "dft", "known_error": "In our tests of r²SCAN on 200 measured infrared and Raman lines of 41 crystals, half of the frequencies were within 1.6% and nine in ten within 7%, soft ones worst, but no intensity was compared with a measurement."}, "notes": ["By symmetry, the optical modes are A1, seen in Raman spectra alone; and 2B2 + 3E, seen in both Raman and infrared spectra.", "Only a few kinds of bond are examined in naming a mode's motion, so it may also stretch others.", "The lines are at their harmonic, transverse frequencies. Stability away from Γ wasn't calculated. Intensities are areas, averaged over directions and for a mole of the formula as it's written. A relative one has the largest as 100, and is null where symmetry forbids the line. Brackets give the direction of the field that is absorbed. Only the main shares of the kinetic energy are given.", "The remaining notes are on the crystal's structure and ground state.", "The ground state's two gaps alone don't show whether spin–orbit coupling has inverted the bands.", "r²SCAN+rVV10 puts Cu's and Ag's filled d levels too high, so such a compound's gap is typically 0.6 to 1.1 eV too narrow, and can close.", "With spin–orbit coupling a gap in r²SCAN+rVV10 is usually too narrow, unless the bands are inverted, so it needn't be nearer the real one than the gap without."], "caution": "Some of these results are doubtful; see the notes after them.", "structure": {"cell": {"a": 4.39, "c": 6.194}, "sites": [["Cu", "1a", 0, 0, 0], ["In", "1c", 0.5, 0.5, 0.5], ["Te", "2g", 0, 0.5, 0.217]], "relaxed_in": "r²SCAN+rVV10", "starting_structure": "a calculated one from the Materials Project"}, "values": {"infrared_active_lines": 5, "strongest_line_cm-1": 162, "its_intensity_km_per_mol": 279, "total_intensity_km_per_mol": 402, "highest_polar_longitudinal_frequency_cm-1": 192, "lines": [{"frequency_cm-1": 46, "symmetry": "E (⊥ c)", "relative_intensity": 1, "raman_active": true, "kinetic_energy": "Te 49%, In 27%, Cu 24%"}, {"frequency_cm-1": 136, "symmetry": "B2 (∥ c)", "relative_intensity": 2, "raman_active": true, "kinetic_energy": "Cu 85%", "motion": "stretches Cu–Te"}, {"frequency_cm-1": 141, "symmetry": "A1", "relative_intensity": null, "raman_active": true, "kinetic_energy": "Te 100%"}, {"frequency_cm-1": 162, "symmetry": "E (⊥ c)", "relative_intensity": 100, "raman_active": true, "kinetic_energy": "Te 49%, In 43%"}, {"frequency_cm-1": 168, "symmetry": "E (⊥ c)", "relative_intensity": 1, "raman_active": true, "kinetic_energy": "Cu 54%, Te 43%", "motion": "stretches Cu–Te"}, {"frequency_cm-1": 182, "symmetry": "B2 (∥ c)", "relative_intensity": 40, "raman_active": true, "kinetic_energy": "In 67%, Te 33%"}]}, "ground_state": {"method": "r²SCAN+rVV10", "program": "dft", "energy_above_hull_meV_per_atom": 0, "magnetic_order": "none"}, "notes_on_the_results": {"notes": ["The Born charges, as means over directions and each element's atoms, are 0.85 for Cu, 2.79 for In and −1.82 for Te. A line's dipole needn't follow from the mean Born charges, since their principal values run from −2.62 to −1.14 for Te.", "Spin–orbit coupling may invert the bands, and these values, which leave it out, could then be far off."]}, "run_times": {"this_property": ["r²SCAN+rVV10 finite-difference Γ-point phonons with their ground state (4 atoms, 288 k-points): 33 s on 16 vCPUs (AMD EPYC).", "r²SCAN DFPT permittivity and Born charges with their ground state (4 atoms, 288 k-points, 3,072-point k-mesh for the density and further k-points of its own for the field's response): 97 s on 4 vCPUs (AMD EPYC).", "Together these used 15 vCPU-minutes."]}}